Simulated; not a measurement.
{"formula": "RhCu7", "space_group": "Fm-3m", "property": "electric field gradients and quadrupole couplings", "method": {"name": "r²SCAN", "program": "dft", "known_error": "In our tests on 74 crystals, 83 quadrupole couplings of various elements lay typically 10% from the measured ones, and within 25% four times in five, though small ones can be far off."}, "notes": ["The gradients are for atoms at rest. Vzz is the tensor's principal value of largest size. A coupling is the size of eQVzz/h, for the isotope's tabulated quadrupole moment Q (Stone, IAEA, INDC(NDS)-0833, 2021). A site's number counts its element's sites in the structure's order."], "values": {"sites": {"Rh": {"Vzz_1e21_V_per_m2": 0.0}, "Cu1": {"Vzz_1e21_V_per_m2": 0.0}, "Cu2": {"Vzz_1e21_V_per_m2": -2.22, "asymmetry": 0.55, "Vzz_axis": "along ⟨110⟩ (towards a neighbouring Rh)", "isotope": "63Cu", "quadrupole_coupling_size_MHz": 11.8, "highest_NQR_line_MHz": 6.21}}}, "structure": {"cell": {"a": 7.232}, "sites": [["Rh", "4a", 0, 0, 0], ["Cu", "4b", 0.5, 0.5, 0.5], ["Cu", "24d", 0, 0.25, 0.25]], "relaxed_in": "r²SCAN", "starting_structure": "a calculated one from the Alexandria database"}, "ground_state": {"method": "r²SCAN", "program": "dft", "energy_above_hull_meV_per_atom": 2, "magnetic_order": "none"}, "notes_on_the_results": {"notes": ["By Löwdin's projections, Cu2's d orbitals hold 9.78 electrons, and dxy + dx²−y² − (dxz + dyz)/2 − dz² is +0.04, with z along the axis of Vzz. These counts move charge from anions to cations, so they compare only between sites with like neighbours, and to about 0.03 electron. A positive imbalance makes Vzz more positive, but uneven p orbitals, which aren't counted, often outweigh it."]}, "run_times": {"this_property": ["r²SCAN single point with electric field gradients, 2 runs (8 atoms): 15 s (2,000 k-points) and 24 s (16×16×16 k-mesh) on 4 vCPUs (AMD EPYC).", "r²SCAN single point (8 atoms, 1,024 k-points): 13 s on 4 vCPUs (AMD EPYC).", "Together these used 3.5 vCPU-minutes."]}}